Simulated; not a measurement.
{"formula": "Na3OsCl8", "space_group": "C222", "property": "effective masses", "method": {"name": "r²SCAN+rVV10 without spin–orbit coupling or phonons, as the bare bands' conductivity masses, averaged over each edge's carriers at 300 K", "program": "The DFT code and BoltzTraP2 26.3.1"}, "notes": ["A carrier's mass is the harmonic mean over directions.", "The distance to the next band is the least at one k-point, among the states within 0.1 eV of the edge.", "The moments are held in their order, which a real crystal may have lost at 300 K. Another order, even of nearly the same energy, can halve or double a heavy mass.", "Values are capped at 50 mₑ. A heavier mass is only rough, and the interpolation's noise can make it far too light.", "The remaining notes are on the crystal's structure and ground state.", "The ground state's two gaps alone don't show whether spin–orbit coupling has inverted the bands.", "Without a U, the gap in r²SCAN+rVV10 of a compound with moments on an open d shell can be several times too narrow.", "The magnetic orders were compared without spin–orbit coupling, which is strong on Os, and can change which is lowest.", "r²SCAN+rVV10 can choose the wrong magnetic order, or give one to a crystal that really has none."], "caution": "Some of these results are doubtful; see the notes after them.", "structure": {"cell": {"a": 7.535, "b": 10.568, "c": 7.951}, "sites": [["Na", "2a", 0, 0, 0], ["Na", "4k", 0.25, 0.25, 0.7761], ["Os", "2d", 0, 0, 0.5], ["Cl", "4g", 0, 0.2493, 0], ["Cl", "4h", 0, 0.219, 0.5], ["Cl", "8l", 0.2198, -0.0048, 0.7038]], "relaxed_in": "r²SCAN+rVV10", "starting_structure": "a calculated one from the Alexandria database"}, "values": {"electron_mass_mₑ": 10, "electron_masses_by_direction_mₑ": {"along a": 3.9, "along b": 41, "along c": "over 50"}, "electron_density_of_states_mass_mₑ": 7.5, "effective_density_of_conduction_states_at_300_K_per_cm3": 5.2e+20, "distance_to_the_next_conduction_band_of_its_spin_eV": 0.0, "hole_mass_mₑ": 2.5, "hole_masses_by_direction_mₑ": {"along a": 0.85, "along c": "over 50", "along b": "over 50"}, "hole_density_of_states_mass_mₑ": 9.1, "effective_density_of_valence_states_at_300_K_per_cm3": 6.9e+20, "distance_to_the_next_valence_band_of_its_spin_eV": 0.0}, "ground_state": {"method": "r²SCAN+rVV10", "program": "dft", "energy_above_hull_meV_per_atom": 96, "magnetic_order": "antiferromagnetic"}, "notes_on_the_results": {"notes": ["Spin–orbit coupling, which is left out, takes much of r²SCAN+rVV10's gap, so the real masses may be far from these, and even several times lighter.", "Electrons: 3.90 mₑ along a, 41.4 along b and 110 along c, with a harmonic mean of 10.3. Their density-of-states mass, with all bands and valleys, is 7.53 mₑ. At the edge's own wavevector, the next band of its spin lies 0.14 eV higher. Among the states within 0.1 eV of the edge, that vertical distance falls to zero.", "Holes: 0.85 mₑ along a, 160 along c and 230 along b, with a harmonic mean of 2.54. Their density-of-states mass, with all bands and valleys, is 9.09 mₑ. At the edge's own wavevector, the next band of its spin lies 0.01 eV lower. Among the states within 0.1 eV of the edge, that vertical distance falls to zero.", "The gap of these bands, 0.17 eV, is well under HSE06's, 0.74, so their edges may be other states than the real ones, or have other shapes.", "The magnetic cell is twice as large as the crystal's primitive cell. That folds the bands, so the next band can be the same one, brought from another wavevector."], "on_the_method": {"known_error": "We have no test on magnets or on bands as narrow as its electrons', whose masses depend strongly on the functional, and whose real carriers often hop as small polarons."}}, "run_times": {"this_property": ["r²SCAN+rVV10 single point with band energies, 6 runs (24 atoms, 180 k-points, spin-polarised): from 47 s (bands at 1 k-point) to 7.8 min (bands at 137 k-points) on 16 vCPUs, summing to 17 min.", "BoltzTraP2, band interpolation and Boltzmann transport (24 atoms, 10 bands, 379 irreducible k-points): 5 s on 4 vCPUs (AMD EPYC).", "Together these used 4.4 vCPU-hours."]}}